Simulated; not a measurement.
{"formula": "RbCdIn2Cl5", "space_group": "I4/mcm", "property": "electric field gradients and quadrupole couplings", "method": {"name": "r²SCAN+rVV10", "program": "dft", "known_error": "In our tests on 74 crystals, 83 quadrupole couplings of various elements lay typically 10% from the measured ones, and within 25% four times in five, though small ones can be far off."}, "notes": ["The gradients are for atoms at rest. Vzz is the tensor's principal value of largest size. A coupling is the size of eQVzz/h, for the isotope's tabulated quadrupole moment Q (Stone, IAEA, INDC(NDS)-0833, 2021). A site's number counts its element's sites in the structure's order.", "Spin–orbit coupling is left out, which can move the gradients at and beside In. In our tests it moved some heavy elements' by next to nothing, and Bi's in Bi₂Se₃ by over half.", "The remaining notes are on the crystal's structure and ground state.", "The gap of a halide in r²SCAN+rVV10 is typically 25 to 35% too narrow, by our tests."], "values": {"sites": {"Rb": {"Vzz_1e21_V_per_m2": 0.45, "asymmetry": 0.0, "isotope": "87Rb", "quadrupole_coupling_size_MHz": 1.44, "highest_NQR_line_MHz": 0.721}, "Cd": {"Vzz_1e21_V_per_m2": -2.99, "asymmetry": 0.0}, "In": {"Vzz_1e21_V_per_m2": 3.71, "asymmetry": 0.74, "isotope": "115In", "quadrupole_coupling_size_MHz": 69.3, "highest_NQR_line_MHz": 11.0}, "Cl1": {"Vzz_1e21_V_per_m2": -5.38, "asymmetry": 0.0, "Vzz_axis": "along c", "isotope": "35Cl", "quadrupole_coupling_size_MHz": 10.6, "highest_NQR_line_MHz": 5.32}, "Cl2": {"Vzz_1e21_V_per_m2": 11.8, "asymmetry": 0.04, "Vzz_axis": "towards a neighbouring Cd", "isotope": "35Cl", "quadrupole_coupling_size_MHz": 23.3, "highest_NQR_line_MHz": 11.6}}}, "structure": {"cell": {"a": 8.071, "c": 15.469}, "sites": [["Rb", "4a", 0, 0, 0.25], ["Cd", "4b", 0, 0.5, 0.25], ["In", "8h", 0.1545, 0.6545, 0], ["Cl", "4c", 0, 0, 0], ["Cl", "16l", 0.1702, 0.6702, 0.3495]], "relaxed_in": "r²SCAN+rVV10", "starting_structure": "a calculated one from the Alexandria database"}, "ground_state": {"method": "r²SCAN+rVV10", "program": "dft", "energy_above_hull_meV_per_atom": 44, "magnetic_order": "none"}, "notes_on_the_results": {"notes": ["By Löwdin's projections, Cl1's p orbital along the axis of Vzz holds 1.93 electrons, and the two across it 1.78 each on average; Cl2's p orbital along the axis of Vzz holds 1.77 electrons, and the two across it 1.92 each on average. These counts move charge from anions to cations, so they compare only between sites with like neighbours, and to about 0.03 electron. In our tests an imbalance of under 0.2 electron followed the gradient poorly."]}, "run_times": {"this_property": ["r²SCAN+rVV10 single point with electric field gradients (18 atoms, 75 k-points): 38 s on 4 vCPUs (Intel Xeon).", "r²SCAN+rVV10 single point (18 atoms, 75 k-points): 53 s on 4 vCPUs (Intel Xeon).", "Together these used 6.1 vCPU-minutes."]}}